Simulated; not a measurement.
{"formula": "K5ScO4", "space_group": "Pmmn", "property": "lattice thermal conductivity", "of": {"temperature_K": 300}, "method": {"name": "the phonons' Boltzmann equation with three-phonon, four-phonon and isotope scattering, and wave-like tunnelling between branches, on forces from r²SCAN", "program": "The DFT code, phono3py 4.13 and FourPhonon 1.3, with our own scripts for the force constants", "known_error": "In our test of r²SCAN near 300 K on 7 crystals with such strongly damped phonons, it was typically a factor of 1.4 from the measured value, and mostly too low."}, "notes": ["The crystal is taken as perfectly ordered, and any mixing of its elements on one kind of site, as in a solid solution, would usually lower the conductivity, and greatly if their masses differ widely.", "The conductivity is a mean over directions, for the perfect lattice as it is at 0 K, whether or not that survives to this temperature.", "The force constants were fitted to the forces in 70 randomly displaced supercells, with Born charges found by perturbation theory with r²SCAN.", "The strongest bonds set the cubic forces' share, which says little of a loosely held atom.", "The carriers' medians are weighted by the heat that each mode carries, and that of the free path needn't be the product of the other two. These medians follow whichever modes still carry the heat, so more scattering can raise them.", "Branches are counted from the lowest at each wavevector.", "The phonons' mesh has 315 wavevectors, and a listed mode's share of the heat is that of all its equivalent wavevectors together. The modes nearest Γ also stand for the longer waves that the mesh misses, so their shares, and those of the lowest frequencies, depend on the mesh.", "Tunnelling between branches is in the conductivity, and is left out of the shares of the heat and of the medians.", "An element's sites are numbered in the order in which the structure lists them.", "Wavevectors q are in the reciprocal axes of the conventional cell.", "The remaining notes are on the crystal's structure and ground state.", "The gap in r²SCAN is typically 20 to 30% too narrow, by our tests."], "caution": "Some of these results are doubtful; see the notes after them.", "values": {"conductivity_W_per_m_K": 2.0, "conductivity_by_axis_W_per_m_K": {"a": 2.3, "b": 2.0, "c": 1.6}, "isotopically_pure_conductivity_W_per_m_K": 2.0, "conductivity_in_100_nm_grains_W_per_m_K": 1.6, "conductivity_by_axis_within_one_100_nm_grain_W_per_m_K": {"a": 1.9, "b": 1.8, "c": 1.3}, "frequency_below_which_heat_is_carried_in_100_nm_grains_cm-1": {"50%": 52, "90%": 156}, "percent_of_heat_by_the_lowest_three_branches_in_100_nm_grains": 63, "lattice_thermal_diffusivity_mm2_per_s": 1.1, "isochoric_heat_capacity_MJ_per_m3_K": 1.78, "heat_carriers": {"median_free_path_nm": 14, "median_speed_km_per_s": 2.4, "median_lifetime_ps": 4.9, "percent_of_heat_capacity_that_carries_half_the_heat": 1.1}, "frequency_below_which_heat_is_carried_cm-1": {"50%": 45, "90%": 139}, "percent_of_heat_by_frequency_cm-1": {"0 to 25": 13, "25 to 50": 44, "50 to 75": 21, "75 to 100": 7, "100 to 125": 3, "125 to 150": 3, "150 to 175": 2, "175 to 200": 1, "200 to 225": 0, "over 225": 5}, "percent_of_heat_by_branch": {"1": 25, "2": 25, "3": 20, "4": 6, "5": 3, "6": 2, "7 to 60": 21}, "modes_that_carry_the_most_heat": [{"branch": 3, "at": "q = (0, 0, 1/9)", "equivalent_wavevectors": 2, "frequency_cm-1": 31, "speed_km_per_s": 5.1, "lifetime_ps": 22, "percent_of_heat": 3.6}, {"branch": 2, "at": "q = (1/7, 0, 1/9)", "equivalent_wavevectors": 4, "frequency_cm-1": 21, "speed_km_per_s": 2.4, "lifetime_ps": 52, "percent_of_heat": 3.6}, {"branch": 3, "at": "q = (1/7, 0, 0)", "equivalent_wavevectors": 2, "frequency_cm-1": 28, "speed_km_per_s": 4.6, "lifetime_ps": 24, "percent_of_heat": 3.3}, {"branch": 3, "at": "q = (1/7, 0, 1/9)", "equivalent_wavevectors": 4, "frequency_cm-1": 38, "speed_km_per_s": 4.4, "lifetime_ps": 11, "percent_of_heat": 2.4}, {"branch": 2, "at": "q = (1/7, 1/5, 1/9)", "equivalent_wavevectors": 8, "frequency_cm-1": 30, "speed_km_per_s": 2.8, "lifetime_ps": 10, "percent_of_heat": 1.9}, {"branch": 1, "at": "q = (1/7, 1/5, 1/9)", "equivalent_wavevectors": 8, "frequency_cm-1": 27, "speed_km_per_s": 2.5, "lifetime_ps": 12, "percent_of_heat": 1.8}, {"branch": 3, "at": "q = (0, 1/5, 0)", "equivalent_wavevectors": 2, "frequency_cm-1": 42, "speed_km_per_s": 5.1, "lifetime_ps": 7.0, "percent_of_heat": 1.7}, {"branch": 1, "at": "q = (1/7, 0, 2/9)", "equivalent_wavevectors": 4, "frequency_cm-1": 27, "speed_km_per_s": 3.0, "lifetime_ps": 18, "percent_of_heat": 1.6}], "heat_capacity_weighted_anharmonic_linewidth_percent_of_frequency": 5.0, "cubic_forces_at_classical_thermal_displacements_percent_of_harmonic": 22, "four_phonon_percent_of_heat_carrying_phonons_scattering": 9, "tunnelling_percent_of_conductivity": 20}, "structure": {"origin_choice": 2, "cell": {"a": 8.004, "b": 8.34, "c": 6.2}, "sites": [["K", "2a", 0.25, 0.25, 0.1679], ["K", "8g", 0.0147, 0.5604, 0.2605], ["Sc", "2b", 0.25, 0.75, 0.7857], ["O", "4e", 0.25, 0.546, 0.9602], ["O", "4f", 0.5372, 0.25, 0.3856]], "relaxed_in": "r²SCAN", "starting_structure": "a calculated one from the Alexandria database"}, "ground_state": {"method": "r²SCAN", "program": "dft", "energy_above_hull_meV_per_atom": 14, "magnetic_order": "none"}, "notes_on_the_results": {"notes": ["The conductivity would be 8% higher without four-phonon scattering, and 1% lower in the relaxation-time approximation.", "Our own correction for the longest sound waves, which phono3py's mesh samples poorly, gives 10% of the conductivity.", "The grains' walls are taken to scatter every phonon. The conductivity in grains includes 0.39 W/(m K) of tunnelling, which was calculated again with the walls' scattering added to the modes' widths. The values by axis within one grain include tunnelling.", "Tunnelling isn't calculated again for the mean values without four-phonon scattering and with one isotope of each element, but is held at 0.39 W/(m K).", "By the fitted force constants, the lowest optical mode at Γ is 55 cm⁻¹, with 65% of its kinetic energy on K (54% on K2 and 11% on K1) and 28% on O (28% on O1); and the lowest mode of the waves that double the cell, at q = (0, 0, 1/2), is 22 cm⁻¹, moving the atoms mostly along a, with 67% of its kinetic energy on K (54% on K2 and 13% on K1), 20% on O (10% on O1) and 13% on Sc. Under 40 cm⁻¹ the fit can be off by tens of cm⁻¹, and can hide a weak instability. A mode can be low because its atoms are heavy, so these shares needn't show which atom is held most loosely.", "At 300 K its phonons are strongly damped. Heat then also shifts their frequencies, which is left out, and can change the value by a third or more.", "A separate calculation of its harmonic spectrum, by frozen waves, found no imaginary mode at its own wavevectors.", "The remaining notes are on the crystal's structure and ground state.", "The crystal lies 14 meV per atom above another structure of this formula, one built by analogy with a form of K₅FeO₄, in space group Pbca."]}, "run_times": {"this_property": ["Drawing of randomly displaced supercells: 2 s on 4 vCPUs (AMD EPYC).", "r²SCAN single point, 74 runs: from 6 s (80 atoms, 2 k-points) to 47 s (100 atoms, 2×2×2 k-mesh) on 16 vCPUs, summing to 20 min.", "r²SCAN DFPT permittivity and Born charges with their ground state (20 atoms, 48 k-points, further k-points of its own for the field's response): 29 s on 16 vCPUs (Intel Xeon).", "phono3py and FourPhonon, phonon Boltzmann transport with three-phonon scattering and randomly sampled four-phonon processes, after a fit of force constants to given forces (20 atoms, 315 three-phonon q-points): 5.1 min on 16 vCPUs (AMD EPYC).", "Together these used 6.8 vCPU-hours."]}}